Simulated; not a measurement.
{"formula": "PbS", "space_group": "Pnma", "property": "effective masses", "method": {"name": "r²SCAN+rVV10 without spin–orbit coupling or phonons, as the bare bands' conductivity masses, averaged over each edge's carriers at 300 K", "program": "The DFT code and BoltzTraP2 26.3.1", "known_error": "Without spin–orbit coupling, masses in compounds of Tl, Pb, Bi, Po or At can be far off, and in our tests on two lead chalcogenides were about four times the measured ones or more."}, "notes": ["The layers lie in the bc plane.", "A carrier's mass is the harmonic mean over directions.", "The distance to the next band is the least at one k-point, among the states within 0.1 eV of the edge.", "Spin–orbit coupling on its heavy atoms can change the masses markedly.", "Coordinates of k are in the reciprocal axes of the conventional cell.", "The remaining notes are on the crystal's structure and ground state.", "Without spin–orbit coupling, the gap in r²SCAN+rVV10 of a compound of Pb, Bi or Po can be far wider than the real one, as it is in PbTe and Bi₂Te₃.", "With spin–orbit coupling a gap in r²SCAN+rVV10 is usually too narrow, so it needn't be nearer the real one than the gap without."], "caution": "The crystal's structure or ground state is in some doubt; see the notes after the results.", "structure": {"cell": {"a": 11.773, "b": 4.202, "c": 4.236}, "sites": [["Pb", "4c", 0.1253, 0.25, 0.1369], ["S", "4c", 0.3566, 0.25, 0.0792]], "relaxed_in": "r²SCAN+rVV10", "starting_structure": "a calculated one from the Materials Project"}, "values": {"electron_mass_mₑ": 0.25, "electron_masses_by_direction_mₑ": {"along b": 0.21, "along c": 0.21, "along a": 0.45}, "electron_mass_within_layers_mₑ": 0.21, "electron_density_of_states_mass_mₑ": 0.52, "effective_density_of_conduction_states_at_300_K_per_cm3": 9.3e+18, "conduction_bottom_at": "near k = (0, 0.39, 0)", "distance_to_the_next_conduction_band_eV": 0.4, "hole_mass_mₑ": 0.38, "hole_masses_by_direction_mₑ": {"along b": 0.27, "along c": 0.29, "along a": 1.4}, "hole_mass_within_layers_mₑ": 0.28, "hole_density_of_states_mass_mₑ": 0.73, "effective_density_of_valence_states_at_300_K_per_cm3": 1.6e+19, "valence_top_at": "near k = (0, 0, 0.4)", "distance_to_the_next_valence_band_eV": 0.12}, "measured": ["Measured on PbS (halite, Fm-3m): electron mass 0.16 m_e.", "Measured on PbS (Fm-3m): electron mass 0.16 m_e (300 K, n-type, 1-17e17 cm-3, apparent Faraday mass assuming spherical energy surfaces, Faraday rotation).", "Measured on PbS (halite, Fm-3m): electron mass 0.16 m_e (density-of-states).", "Measured on PbS (Fm-3m): electron mass 0.1 m_e.", "Measured on PbS (Fm-3m): hole mass 0.1 m_e.", "Measured on PbS (Fm-3m): hole mass 0.1 m_e (approximate).", "Measured on PbS (halite, Fm-3m): hole mass 0.1 m_e (density-of-states)."], "ground_state": {"method": "r²SCAN+rVV10", "program": "dft", "energy_above_hull_meV_per_atom": 14, "magnetic_order": "none"}, "notes_on_the_results": {"notes": ["The remaining notes are on the crystal's structure and ground state.", "Started from a learned potential's guess instead, DFT relaxes the crystal into another form, with space group Fm-3m and 26.22 Å³ per atom, which is 14 meV per atom lower.", "The crystal lies 14 meV per atom above another structure of this formula, a measured one (COD 9013402) in space group Fm-3m."]}, "run_times": {"this_property": ["r²SCAN+rVV10 single point with band energies, 2 runs (8 atoms, 50 k-points): 9 s (bands at 2 k-points) and 20 s (bands at 60 k-points) on 4 vCPUs (Intel Xeon).", "r²SCAN+rVV10 single point with band energies, 5 runs (8 atoms, 50 k-points): from 7 s (bands at 270 k-points) to 9 s (bands at 320 k-points) on 16 vCPUs (AMD EPYC), summing to 43 s.", "BoltzTraP2, band interpolation and Boltzmann transport (8 atoms, 6 bands, 813 irreducible k-points): 36 s on 4 vCPUs (AMD EPYC).", "Together these used 16 vCPU-minutes."]}}